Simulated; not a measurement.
{"material": "amorphous Ge₀.₉Ga₀.₁O₁.₉₅ on 4H-SiC", "family": "amorphous insulators on GaN and silicon carbide", "design": {"channel": "4H-SiC", "host": "Ge", "guest": "Ga", "share": 0.1, "nitrogen": 0}, "what": "one cell of amorphous Ge₀.₉Ga₀.₁O₁.₉₅", "formula": "Ga4Ge35O76", "method": "Quenched from the melt with the learned potential PET-MAD, which also gave the vibrations, and relaxed with its cell in r²SCAN (our DFT code). The gap with vibrations is from one snapshot, so its difference from the gap at rest is noisy. A gap is at Γ. It passes over one filled level for every 20 anions, and up to as many empty ones that are spread over fewer than ten atoms. The optical permittivity is from r²SCAN in VASP.", "check_against_measurements": {"summary": "Barriers for holes were compared with 18 photoemission values from three groups, mostly of simple oxides on GaN. A change of insulator within one group's values was 0.63 eV off, against 1.03 eV for predicting no change, but among the metal oxides alone it was hardly better than predicting no change. Barriers for electrons failed the same check (1.6 eV off, no better than no change), and oxynitrides, the interface's own dipole and the other properties are unchecked.", "properties": {"barrier for holes": {"bar": "missed, with an error in a change of 0.63 eV, where 0.5 was allowed and predicting no change gives 1.03", "least_change_taken_as_resolved": "0.65 eV"}}, "failed": {"barrier for electrons": "an error in a change of 1.63 eV, against a bar of 0.50 and 1.60 for predicting no change"}}, "known_limit": "Against 12 measured cases on GaN and SiC, ten of this method's conduction edges were within about 0.8 eV, as often high as low. MgO's was about 3 eV too low, and that of an oxide of Al and Ti 1.5 eV too high. So a change in the barrier for electrons between insulators was no better than predicting none.", "caveats": ["By our own rule, a cell is partly crystallised if its cations' strongest Bragg peak is over half a perfect crystal's. Glassy ones have 0.15 to 0.4 of it, and some lie between.", "The hybrid's gaps of these glasses can miss those of real films by about 2 eV either way. Silica's is 9.9 eV against a measured 8.9 (Afanas'ev and Stesmans, 2000), and MgO's barriers on GaN are 2.3 eV for holes and 0.1 for electrons, against a measured 1.2 and 2.8 (Supardan and colleagues, 2019)."], "quench_ps": 14.1, "partly_crystallised": false, "density_g_cm3": 3.431, "optical_permittivity_zz": 2.519, "gap_ev": {"r2scan": 3.689, "hse06": 4.878, "dielectric_dependent_pbe0": 7.188, "dielectric_dependent_pbe0_with_vibrations": 6.973}, "cations": {"Ga": {"anions_around": 4.0, "median_bond_angstrom": 1.839}, "Ge": {"anions_around": 4.057, "median_bond_angstrom": 1.747}}, "largest_force_left_ev_angstrom": 0.017, "structure_from_learned_potential": {"lattice_angstrom": [[12.494, 0.0, 0.0], [0.0, 12.494, 0.0], [0.0, 0.0, 12.494]], "sites_fractional": [["O", 0.5185, 0.8582, 0.1681], ["O", 0.4181, 0.4572, 0.6301], ["O", 0.3227, 0.9221, 0.0228], ["O", 0.7268, 0.1032, 0.9483], ["Ge", 0.6359, 0.0932, 0.0529], ["Ge", 0.6991, 0.0894, 0.4797], ["Ge", 0.8589, 0.4099, 0.7696], ["Ge", 0.004, 0.2142, 0.7964], ["O", 0.3187, 0.5092, 0.8296], ["O", 0.5868, 0.0645, 0.5589], ["O", 0.0781, 0.3827, 0.5216], ["Ge", 0.2005, 0.8876, 0.7443], ["O", 0.3119, 0.1496, 0.6748], ["O", 0.5019, 0.692, 0.7839], ["Ge", 0.1876, 0.1058, 0.6293], ["Ge", 0.4432, 0.7872, 0.7008], ["Ge", 0.2969, 0.6563, 0.0916], ["O", 0.7909, 0.3008, 0.2738], ["O", 0.3444, 0.6956, 0.9649], ["Ge", 0.0365, 0.4612, 0.4124], ["O", 0.7658, 0.7304, 0.2464], ["Ge", 0.2547, 0.019, 0.9552], ["O", 0.761, 0.3283, 0.7097], ["Ge", 0.3487, 0.4068, 0.7398], ["O", 0.8148, 0.4016, 0.4865], ["O", 0.1731, 0.0753, 0.0681], ["Ge", 0.8824, 0.7923, 0.2855], ["O", 0.1511, 0.8957, 0.2136], ["O", 0.3714, 0.584, 0.3998], ["O", 0.7211, 0.5238, 0.3223], ["O", 0.0167, 0.9992, 0.4392], ["O", 0.1526, 0.5038, 0.3447], ["O", 0.505, 0.758, 0.3752], ["Ge", 0.9483, 0.5828, 0.6132], ["O", 0.403, 0.7345, 0.5774], ["O", 0.9158, 0.7156, 0.6202], ["O", 0.1583, 0.68, 0.1243], ["O", 0.8557, 0.1264, 0.2196], ["O", 0.0325, 0.8262, 0.0044], ["Ge", 0.9147, 0.8708, 0.9366], ["Ge", 0.3883, 0.1655, 0.7898], ["Ge", 0.0213, 0.7064, 0.0754], ["O", 0.3217, 0.1316, 0.9077], ["Ge", 0.7043, 0.6081, 0.2088], ["O", 0.9956, 0.7268, 0.2202], ["O", 0.955, 0.045, 0.0552], ["O", 0.9288, 0.9242, 0.6292], ["O", 0.6215, 0.5097, 0.7284], ["Ge", 0.4621, 0.665, 0.4708], ["O", 0.0714, 0.1935, 0.918], ["Ge", 0.1461, 0.4595, 0.6193], ["Ge", 0.8063, 0.4199, 0.3493], ["O", 0.194, 0.9658, 0.6289], ["O", 0.2225, 0.5585, 0.5553], ["O", 0.7161, 0.6473, 0.8898], ["O", 0.6049, 0.3613, 0.5536], ["O", 0.5666, 0.5854, 0.5187], ["O", 0.8941, 0.7812, 0.8296], ["Ge", 0.5544, 0.4794, 0.61], ["Ga", 0.4318, 0.9609, 0.1154], ["O", 0.9102, 0.8023, 0.4218], ["Ge", 0.7216, 0.1707, 0.2407], ["O", 0.6428, 0.212, 0.1321], ["Ge", 0.6005, 0.6024, 0.8321], ["O", 0.5677, 0.6356, 0.1938], ["O", 0.8459, 0.5155, 0.6771], ["O", 0.7573, 0.5403, 0.1039], ["O", 0.0598, 0.5438, 0.6895], ["Ge", 0.2134, 0.0175, 0.2049], ["O", 0.1863, 0.7195, 0.3894], ["O", 0.9687, 0.5685, 0.4738], ["O", 0.6514, 0.1318, 0.3543], ["Ge", 0.489, 0.7438, 0.2364], ["Ge", 0.0451, 0.1509, 0.0479], ["O", 0.7811, 0.9782, 0.4632], ["O", 0.023, 0.258, 0.1314], ["Ga", 0.1471, 0.7625, 0.2607], ["O", 0.5093, 0.0975, 0.7775], ["O", 0.3495, 0.7143, 0.207], ["O", 0.8942, 0.9239, 0.2462], ["O", 0.8204, 0.8854, 0.0383], ["Ge", 0.8479, 0.9933, 0.1349], ["Ge", 0.3878, 0.5603, 0.9383], ["Ge", 0.9088, 0.9273, 0.4898], ["Ga", 0.9421, 0.2501, 0.2516], ["Ge", 0.9595, 0.8118, 0.7088], ["Ge", 0.7381, 0.3222, 0.5742], ["O", 0.707, 0.0205, 0.1552], ["O", 0.9458, 0.4233, 0.3098], ["O", 0.1712, 0.9703, 0.8553], ["O", 0.3295, 0.5212, 0.0646], ["Ge", 0.0787, 0.1188, 0.4047], ["O", 0.222, 0.3696, 0.6927], ["O", 0.9934, 0.2256, 0.3845], ["Ge", 0.2338, 0.5922, 0.4209], ["O", 0.7164, 0.0129, 0.7379], ["O", 0.1796, 0.147, 0.497], ["O", 0.5373, 0.8877, 0.6834], ["O", 0.5109, 0.0483, 0.028], ["O", 0.3488, 0.0274, 0.2185], ["Ga", 0.8101, 0.566, 0.9706], ["O", 0.7727, 0.1925, 0.5364], ["O", 0.5239, 0.5359, 0.9318], ["O", 0.9478, 0.6142, 0.0111], ["O", 0.913, 0.9851, 0.8551], ["Ge", 0.8001, 0.0666, 0.8355], ["O", 0.4164, 0.3021, 0.8019], ["O", 0.8689, 0.1808, 0.7998], ["Ge", 0.5842, 0.0177, 0.691], ["O", 0.1402, 0.1097, 0.2783], ["O", 0.3278, 0.8345, 0.7641], ["O", 0.0738, 0.1477, 0.697], ["O", 0.0971, 0.7955, 0.7361], ["O", 0.8328, 0.441, 0.9], ["O", 0.988, 0.3487, 0.7608]]}, "structure_after_r2scan": {"lattice_angstrom": [[12.305, 0.263, -0.058], [0.263, 13.006, 0.022], [-0.058, 0.022, 12.214]], "sites_fractional": [["O", 0.5283, 0.8649, 0.17], ["O", 0.4256, 0.4779, 0.672], ["O", 0.3305, 0.9242, 0.0151], ["O", 0.7211, 0.11, 0.9363], ["Ge", 0.6309, 0.1009, 0.0449], ["Ge", 0.6907, 0.0982, 0.481], ["Ge", 0.8604, 0.4144, 0.7722], ["Ge", 0.9944, 0.2061, 0.784], ["O", 0.3183, 0.4594, 0.8746], ["O", 0.5762, 0.0615, 0.5523], ["O", 0.0935, 0.3836, 0.5106], ["Ge", 0.2, 0.8888, 0.74], ["O", 0.3154, 0.1417, 0.6624], ["O", 0.508, 0.7042, 0.7918], ["Ge", 0.1898, 0.0996, 0.6202], ["Ge", 0.4459, 0.7895, 0.6993], ["Ge", 0.3031, 0.661, 0.0957], ["O", 0.7866, 0.3059, 0.2669], ["O", 0.3313, 0.6743, 0.9553], ["Ge", 0.0406, 0.4639, 0.4054], ["O", 0.7656, 0.7286, 0.2587], ["Ge", 0.2538, 0.0174, 0.9479], ["O", 0.7565, 0.3396, 0.7196], ["Ge", 0.3588, 0.3939, 0.7565], ["O", 0.8132, 0.3862, 0.488], ["O", 0.1702, 0.0693, 0.0627], ["Ge", 0.8779, 0.7979, 0.2887], ["O", 0.1513, 0.8968, 0.2152], ["O", 0.3716, 0.5938, 0.3906], ["O", 0.7221, 0.5243, 0.3304], ["O", 0.0178, 0.9989, 0.4436], ["O", 0.1515, 0.5142, 0.3358], ["O", 0.5072, 0.7601, 0.3785], ["Ge", 0.9539, 0.5784, 0.6153], ["O", 0.3963, 0.7338, 0.5793], ["O", 0.9234, 0.7076, 0.6243], ["O", 0.1628, 0.6852, 0.1304], ["O", 0.8477, 0.1282, 0.2203], ["O", 0.0365, 0.8274, 0.0037], ["Ge", 0.9152, 0.8757, 0.937], ["Ge", 0.3886, 0.1539, 0.7831], ["Ge", 0.0251, 0.7126, 0.0756], ["O", 0.3102, 0.1288, 0.8976], ["Ge", 0.7105, 0.6109, 0.2172], ["O", 0.9951, 0.7384, 0.2212], ["O", 0.9541, 0.0389, 0.0622], ["O", 0.9258, 0.9173, 0.6304], ["O", 0.6387, 0.5292, 0.7307], ["Ge", 0.4587, 0.669, 0.4694], ["O", 0.0579, 0.1779, 0.9099], ["Ge", 0.1591, 0.454, 0.6139], ["Ge", 0.8059, 0.4167, 0.3502], ["O", 0.1941, 0.965, 0.6226], ["O", 0.2316, 0.5516, 0.5521], ["O", 0.7165, 0.6533, 0.9059], ["O", 0.5977, 0.3745, 0.5618], ["O", 0.5616, 0.5871, 0.5223], ["O", 0.8949, 0.7878, 0.83], ["Ge", 0.557, 0.4914, 0.6227], ["Ga", 0.4368, 0.9642, 0.1133], ["O", 0.9097, 0.8102, 0.427], ["Ge", 0.715, 0.1834, 0.2383], ["O", 0.6368, 0.2173, 0.1225], ["Ge", 0.6037, 0.6108, 0.8398], ["O", 0.5732, 0.6448, 0.1925], ["O", 0.8504, 0.5141, 0.6748], ["O", 0.7746, 0.5439, 0.1159], ["O", 0.0682, 0.5308, 0.69], ["Ge", 0.21, 0.0134, 0.202], ["O", 0.1806, 0.72, 0.3957], ["O", 0.9659, 0.563, 0.472], ["O", 0.6448, 0.151, 0.3551], ["Ge", 0.4962, 0.754, 0.2353], ["Ge", 0.0374, 0.1423, 0.0445], ["O", 0.78, 0.9933, 0.4621], ["O", 0.0126, 0.2506, 0.1225], ["Ga", 0.1477, 0.7701, 0.2647], ["O", 0.5039, 0.0724, 0.7797], ["O", 0.3552, 0.7354, 0.2001], ["O", 0.8788, 0.9265, 0.2542], ["O", 0.8201, 0.8893, 0.0409], ["Ge", 0.8411, 0.9958, 0.1372], ["Ge", 0.3901, 0.5439, 0.9539], ["Ge", 0.907, 0.9331, 0.489], ["Ga", 0.9368, 0.2445, 0.2479], ["Ge", 0.9626, 0.8067, 0.7065], ["Ge", 0.7306, 0.3235, 0.5819], ["O", 0.6991, 0.0272, 0.1497], ["O", 0.9466, 0.4171, 0.3095], ["O", 0.1652, 0.969, 0.8514], ["O", 0.351, 0.5308, 0.0944], ["Ge", 0.072, 0.1136, 0.4008], ["O", 0.2374, 0.3657, 0.6897], ["O", 0.9822, 0.2181, 0.3862], ["Ge", 0.2325, 0.5947, 0.4175], ["O", 0.715, 0.9998, 0.7316], ["O", 0.1836, 0.1364, 0.4838], ["O", 0.5406, 0.8797, 0.6646], ["O", 0.5041, 0.0577, 0.0266], ["O", 0.3467, 0.0234, 0.2186], ["Ga", 0.8198, 0.5708, 0.9775], ["O", 0.7519, 0.1932, 0.556], ["O", 0.528, 0.5346, 0.93], ["O", 0.957, 0.6216, 0.0104], ["O", 0.9135, 0.9873, 0.8568], ["Ge", 0.7966, 0.0633, 0.8246], ["O", 0.4315, 0.2803, 0.7904], ["O", 0.8615, 0.1667, 0.7704], ["Ge", 0.5808, 0.0046, 0.6826], ["O", 0.1245, 0.1024, 0.2678], ["O", 0.3331, 0.8446, 0.7656], ["O", 0.0738, 0.1508, 0.6821], ["O", 0.1041, 0.7951, 0.7311], ["O", 0.8425, 0.4506, 0.9051], ["O", 0.9831, 0.3385, 0.7604]]}, "run_times": ["r²SCAN and HSE06 on the channel's crystal in our DFT code (8 atoms): 8 s on 16 vCPUs (Intel Xeon).", "melt, quench and vibrations of the glass with PET-MAD, 6 runs (115 atoms): 2,161 to 2,364 s each on 4 vCPUs (AMD EPYC).", "r²SCAN relaxation of the glass in our DFT code, 6 runs (115 atoms): 174 to 769 s each on 16 vCPUs (AMD EPYC, Intel Xeon).", "levels of the glass in our DFT code, once with HSE06 and twice with dielectric-dependent PBE0, 6 runs (115 atoms): 509 to 985 s each on 16 vCPUs (AMD EPYC, Intel Xeon).", "melt and quench of the insulator on the channel with PET-MAD, 10 runs (289 atoms): 1,034 to 2,108 s each on 16 vCPUs (AMD EPYC, Intel Xeon).", "r²SCAN relaxation of the stack in our DFT code, 10 runs (385 atoms): 196 to 466 s each on 16 vCPUs (AMD EPYC, Intel Xeon)."]}